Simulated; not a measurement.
{"formula": "Co3(C2O4)(SeO3)2", "space_group": "C2/m", "property": "band gap", "method": {"name": "HSE06, without phonons or spin–orbit coupling", "program": "dft", "known_error": "In our tests on 44 magnetic insulators of 3d metals, HSE06 missed the measured gap, mostly an edge of absorption, by 0.7 eV on average, and was usually too wide."}, "notes": ["Whether the gap is direct is judged in the zone of the magnetic cell, which is twice as large as the crystal's primitive cell and folds its bands.", "Excitations within a partly filled d shell can absorb light far below this gap.", "The remaining notes are on the crystal's structure and ground state.", "r²SCAN+U can choose the wrong magnetic order, or give one to a crystal that really has none."], "structure": {"cell": {"a": 9.212, "b": 6.531, "c": 7.819, "beta": 117.24}, "sites": [["Co", "2a", 0, 0, 0], ["Co", "4i", 0.3084, 0, 0.8185], ["C", "4i", 0.043, 0, 0.4345], ["Se", "4i", 0.3414, 0, 0.2575], ["O", "4i", 0.0508, 0, 0.7444], ["O", "4i", 0.1953, 0, 0.516], ["O", "4i", 0.4417, 0, 0.1219], ["O", "8j", 0.197, 0.1882, 0.1528]], "relaxed_in": "r²SCAN+U (U = 2.3 eV on Co)", "starting_structure": "a calculated one from the Materials Project"}, "values": {"band_gap_eV": 3.64, "gap_type": "indirect", "least_direct_gap_eV": 3.7, "sizes_of_the_largest_moments_within_atomic_spheres_μB": {"Co": 2.63}}, "ground_state": {"method": "r²SCAN+U", "program": "dft", "energy_above_hull_meV_per_atom": 101, "band_gap_eV": 2.7, "magnetic_order": "antiferromagnetic"}, "run_times": {"this_property": ["HSE06 single point with band energies (34 atoms, 20 k-points, bands at 3 k-points, spin-polarised): 19 min on 16 vCPUs (AMD EPYC)."]}}